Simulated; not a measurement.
{"formula": "YCoW2O8", "space_group": "P2", "property": "refractive index and optical absorption", "method": {"name": "r²SCAN+U by independent particles, moved to HSE06's gap, without excitons, local fields, phonons or spin–orbit coupling", "program": "dft", "known_error": "We have no test on magnets, and in our tests on 54 other crystals with direct gaps over 1.2 eV, it missed the refractive index measured below the gap by 3% on average."}, "notes": ["In a magnet one shift for all transitions is crude, and those within an ion's own shell, which colour many such crystals, are missing. If p, d or f levels of W form a band edge, spin–orbit coupling mixes them, which can brighten a weak or forbidden transition, though not one that parity forbids, and can shrink the spread between polarisations.", "Spin–orbit coupling, which is left out, may change the gap and this spectrum.", "The onsets share the error of HSE06's gap. In our tests on 44 magnetic insulators of 3d metals, HSE06 missed the measured gap, mostly an edge of absorption, by 0.7 eV on average, and was usually too wide.", "The remaining notes are on the crystal's structure and ground state.", "The gap in r²SCAN+U may be too narrow, but a U on Mo or W can also open a gap in a crystal that is really a metal.", "The magnetic orders were compared without spin–orbit coupling, which is strong on W, and can change which is lowest.", "r²SCAN+U can choose the wrong magnetic order, or give one to a crystal that really has none."], "caution": "Some of these results are doubtful; see the notes after them.", "values": {"refractive_index_at_long_wavelengths": 2.32, "electronic_permittivity": 5.4, "refractive_index_at_589_nm": 2.27, "refractive_index_at_589_nm_by_polarisation": {"along b": 2.06, "at 11° from a": 2.28, "at 16° from c": 2.47}, "birefringence_at_long_wavelengths": 0.114, "birefringence_at_589_nm": 0.402, "abbe_number": null, "onset_of_direct_absorption_at_1_per_μm_eV": 1.49, "onset_above_band_gap_eV": 0.1, "onset_of_direct_absorption_at_10_per_μm_eV": 3.98, "direct_absorption_at_589_nm_per_μm": 5.7, "efficiency_of_an_ideal_solar_cell_0.5_μm_thick_by_direct_absorption_percent": 28.3}, "structure": {"cell": {"a": 5.054, "b": 5.677, "c": 9.994, "beta": 95.08}, "sites": [["Y", "1a", 0, 0, 0], ["Y", "1d", 0.5, 0.4088, 0.5], ["Co", "1b", 0, 0.9807, 0.5], ["Co", "1c", 0.5, 0.3736, 0], ["W", "2e", -0.0035, 0.5311, 0.7603], ["W", "2e", 0.4993, 0.8922, 0.259], ["O", "2e", 0.1473, 0.315, 0.3557], ["O", "2e", 0.1499, 0.3408, 0.8891], ["O", "2e", 0.1904, 0.8223, 0.8424], ["O", "2e", 0.2263, 0.7789, 0.3702], ["O", "2e", 0.2819, 0.6307, 0.1352], ["O", "2e", 0.2881, 0.5972, 0.6556], ["O", "2e", 0.3328, 0.0869, 0.6073], ["O", "2e", 0.3758, 0.106, 0.1274]], "relaxed_in": "r²SCAN+U (U = 2.3 eV on Co and 3 eV on W)", "starting_structure": "a calculated one from the Materials Project"}, "ground_state": {"method": "r²SCAN+U", "program": "dft", "energy_above_hull_meV_per_atom": 38, "magnetic_order": "antiferromagnetic", "kind_of_order_is_decided_in_this_method": false}, "notes_on_the_results": {"notes": ["Every transition is moved down by 0.03 eV, which makes the least direct gap 1.46 eV, as in HSE06. The band gap in HSE06 is 1.39 eV, and without phonons nothing is absorbed between the two.", "The transition across r²SCAN+U's least direct gap is forbidden or nearly so: its Kane energy 2|p|²/m is under 0.01 eV. No transition at that point up to 3.0 eV higher has a mean Kane energy of 1 eV.", "Some polarisation reaches 1 per μm at 1.48 eV, and at 1.58 eV all of them do, a spread of 0.11 eV. The first polarisation lies along b and the last along c, 90° apart.", "Up to 8 eV, the mean ε₂, smoothed by 0.1 eV, has peaks of 1.5 at 1.8 eV, 0.59 at 3.2 eV and 6.2 at 5.6 eV.", "Light of 589 nm lies above the direct gap, so the index there is the real part of a complex one, which we haven't tested and which can change fast with the wavelength. The mean index doesn't rise from 656 nm to 486, where it is 2.35 and 2.28, so it has no Abbe number.", "Sunlight (AM1.5G) offers 33.4 mA/cm² above the band gap of 1.39 eV, of which a film 500 nm thick on a mirror, with no reflection at its front, absorbs 28.3 by direct transitions. With only the radiative loss of a perfect absorber with that gap, a film's efficiency would be 28.3%.", "HSE06 can hold up moments and open a false gap in a compound of a 4d or 5d metal that is really a metal, as many ruthenates and molybdates are.", "The remaining notes are on the crystal's structure and ground state.", "The crystal's relaxation moved far from the starting structure.", "The lowest calculated mixture of competing phases rests on the fitted energy of Co, with which that metal's compounds are usually off by 0.1 eV for each of its atoms, and seldom by over 0.3. Alloys and other metal-rich compounds of Co are left out in r²SCAN+U, and one of them might lower the mixture.", "The magnetic order is undecided, since the lowest states are too close to rank with confidence.", "The gap depends on the order: in r²SCAN+U and on the same k-points, another state, with a net moment of 2.0 μB per formula unit, has a gap that is 0.18 eV narrower."]}, "run_times": {"this_property": ["HSE06 single point with band energies, 2 runs (48 atoms, 12 k-points, bands at 4 k-points, spin-polarised): 1.8 to 2.0 min each on 32 vCPUs (AMD EPYC).", "PBEsol+U single point, 2 runs (48 atoms, 9 k-points, spin-polarised): 36 to 44 s each on 4 vCPUs (AMD EPYC).", "PBEsol+U search for the lowest filling of the orbitals (48 atoms, 9 k-points, spin-polarised, light settings): 3.6 min on 16 vCPUs (AMD EPYC).", "r²SCAN+U single point with independent-particle optics (48 atoms, 84 k-points, 42-point k-mesh for the optics, 417 bands, k·p interpolation between the k-points, spin-polarised): 5.4 min on 16 vCPUs (AMD EPYC).", "r²SCAN+U single point with independent-particle optics (48 atoms, 84 k-points, 1 k-point for the optics, 140 empty bands, spin-polarised): 11 min on 16 vCPUs (AMD EPYC).", "Together these used 7.4 vCPU-hours."]}}